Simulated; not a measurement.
{"material": "amorphous Y₀.₉Si₀.₁O₁.₃₃N₀.₁₅ on GaN", "family": "amorphous insulators on GaN and silicon carbide", "design": {"channel": "GaN", "host": "Y", "guest": "Si", "share": 0.1, "nitrogen": 0.1}, "what": "one periodic stack of amorphous Y₀.₉Si₀.₁O₁.₃₃N₀.₁₅ and GaN(0001), with two interfaces", "formula": "Ga120Y39H18N127O65Si4", "method": "Quenched from the melt with the learned potential PET-MAD, and partly relaxed in r²SCAN with the channel's inner planes held. The barriers use this stack's line-up, HSE06 edges for the channel, and dielectric-dependent PBE0 edges for the vibrating glass. The channel is two mirrored halves, whose backs are capped with hydrogen and face each other across a gap.", "check_against_measurements": {"summary": "Barriers for holes were compared with 18 photoemission values from three groups, mostly of simple oxides on GaN. A change of insulator within one group's values was 0.63 eV off, against 1.03 eV for predicting no change, but among the metal oxides alone it was hardly better than predicting no change. Barriers for electrons failed the same check (1.6 eV off, no better than no change), and oxynitrides, the interface's own dipole and the other properties are unchecked.", "properties": {"barrier for holes": {"bar": "missed, with an error in a change of 0.63 eV, where 0.5 was allowed and predicting no change gives 1.03", "least_change_taken_as_resolved": "0.65 eV"}}, "failed": {"barrier for electrons": "an error in a change of 1.63 eV, against a bar of 0.50 and 1.60 for predicting no change"}}, "known_limit": "Against 12 measured cases on GaN and SiC, ten of this method's conduction edges were within about 0.8 eV, as often high as low. MgO's was about 3 eV too low, and that of an oxide of Al and Ti 1.5 eV too high. So a change in the barrier for electrons between insulators was no better than predicting none.", "caveats": ["By our own rule, a cell is partly crystallised if its cations' strongest Bragg peak is over half a perfect crystal's. Glassy ones have 0.15 to 0.4 of it, and some lie between.", "The hybrid's gaps of these glasses can miss those of real films by about 2 eV either way. Silica's is 9.9 eV against a measured 8.9 (Afanas'ev and Stesmans, 2000), and MgO's barriers on GaN are 2.3 eV for holes and 0.1 for electrons, against a measured 1.2 and 2.8 (Supardan and colleagues, 2019)."], "quench_ps": 14.1, "partly_crystallised": false, "strongest_bragg_peak_of_the_cations": 0.359, "barriers_ev": {"electrons": 1.624, "holes": -0.057}, "r2scan_gap_at_one_k_point_ev": 1.334, "largest_force_left_ev_angstrom": 0.121, "structure_from_learned_potential": {"lattice_angstrom": [[9.567, 5.524, 0.0], [-9.567, 5.524, 0.0], [0.0, 0.0, 46.547]], "sites_fractional": [["Ga", 0.0113, 0.501, 0.601], ["Ga", 0.1668, 0.8259, 0.6038], ["Ga", 0.0082, 0.0043, 0.605], ["Ga", 0.1652, 0.336, 0.6042], ["Ga", 0.3522, 0.6723, 0.6069], ["Ga", 0.3365, 0.1674, 0.6046], ["Ga", 0.5037, 0.492, 0.6014], ["Ga", 0.6727, 0.837, 0.6041], ["Ga", 0.4933, 0.0013, 0.6008], ["Ga", 0.6741, 0.3368, 0.6061], ["Ga", 0.8314, 0.6708, 0.5909], ["Ga", 0.8256, 0.1584, 0.6027], ["N", 0.1792, 0.6669, 0.5894], ["N", 0.3235, 0.9971, 0.5886], ["N", 0.1714, 0.1715, 0.5903], ["N", 0.3371, 0.4991, 0.5902], ["N", 0.5083, 0.8393, 0.5891], ["N", 0.5056, 0.3263, 0.5888], ["N", 0.6634, 0.6687, 0.5875], ["N", 0.84, 0.9995, 0.5896], ["N", 0.6656, 0.1695, 0.5892], ["N", 0.8396, 0.5046, 0.5898], ["N", 0.0038, 0.8351, 0.5889], ["N", 0.9952, 0.3278, 0.589], ["Ga", 0.1699, 0.6677, 0.5475], ["Ga", 0.332, 0.0004, 0.547], ["Ga", 0.1681, 0.168, 0.548], ["Ga", 0.3328, 0.5002, 0.5479], ["Ga", 0.5004, 0.8334, 0.5474], ["Ga", 0.5004, 0.3311, 0.5472], ["Ga", 0.6626, 0.6673, 0.5453], ["Ga", 0.8342, 0.9998, 0.5475], ["Ga", 0.6665, 0.1672, 0.5473], ["Ga", 0.8334, 0.4966, 0.5461], ["Ga", 0.0046, 0.8377, 0.546], ["Ga", 0.9996, 0.3315, 0.547], ["N", 0.0, 0.5, 0.5332], ["N", 0.1667, 0.8333, 0.5332], ["N", 0.0, 0.0, 0.5332], ["N", 0.1667, 0.3333, 0.5332], ["N", 0.3333, 0.6667, 0.5332], ["N", 0.3333, 0.1667, 0.5332], ["N", 0.5, 0.5, 0.5332], ["N", 0.6667, 0.8333, 0.5332], ["N", 0.5, 0.0, 0.5332], ["N", 0.6667, 0.3333, 0.5332], ["N", 0.8333, 0.6667, 0.5332], ["N", 0.8333, 0.1667, 0.5332], ["Ga", 0.0, 0.5, 0.4912], ["Ga", 0.1667, 0.8333, 0.4912], ["Ga", 0.0, 0.0, 0.4912], ["Ga", 0.1667, 0.3333, 0.4912], ["Ga", 0.3333, 0.6667, 0.4912], ["Ga", 0.3333, 0.1667, 0.4912], ["Ga", 0.5, 0.5, 0.4912], ["Ga", 0.6667, 0.8333, 0.4912], ["Ga", 0.5, 0.0, 0.4912], ["Ga", 0.6667, 0.3333, 0.4912], ["Ga", 0.8333, 0.6667, 0.4912], ["Ga", 0.8333, 0.1667, 0.4912], ["N", 0.1667, 0.6667, 0.4774], ["N", 0.3333, 1.0, 0.4774], ["N", 0.1667, 0.1667, 0.4774], ["N", 0.3333, 0.5, 0.4774], ["N", 0.5, 0.8333, 0.4774], ["N", 0.5, 0.3333, 0.4774], ["N", 0.6667, 0.6667, 0.4774], ["N", 0.8333, 1.0, 0.4774], ["N", 0.6667, 0.1667, 0.4774], ["N", 0.8333, 0.5, 0.4774], ["N", 0.0, 0.8333, 0.4774], ["N", 1.0, 0.3333, 0.4774], ["Ga", 0.1667, 0.6667, 0.4354], ["Ga", 0.3333, 1.0, 0.4354], ["Ga", 0.1667, 0.1667, 0.4354], ["Ga", 0.3333, 0.5, 0.4354], ["Ga", 0.5, 0.8333, 0.4354], ["Ga", 0.5, 0.3333, 0.4354], ["Ga", 0.6667, 0.6667, 0.4354], ["Ga", 0.8333, 1.0, 0.4354], ["Ga", 0.6667, 0.1667, 0.4354], ["Ga", 0.8333, 0.5, 0.4354], ["Ga", 0.0, 0.8333, 0.4354], ["Ga", 1.0, 0.3333, 0.4354], ["N", 0.0, 0.5, 0.4216], ["N", 0.1667, 0.8333, 0.4216], ["N", 0.0, 0.0, 0.4216], ["N", 0.1667, 0.3333, 0.4216], ["N", 0.3333, 0.6667, 0.4216], ["N", 0.3333, 0.1667, 0.4216], ["N", 0.5, 0.5, 0.4216], ["N", 0.6667, 0.8333, 0.4216], ["N", 0.5, 0.0, 0.4216], ["N", 0.6667, 0.3333, 0.4216], ["N", 0.8333, 0.6667, 0.4216], ["N", 0.8333, 0.1667, 0.4216], ["Ga", 0.0, 0.5, 0.3796], ["Ga", 0.1667, 0.8333, 0.3796], ["Ga", 0.0, 0.0, 0.3796], ["Ga", 0.1667, 0.3333, 0.3796], ["Ga", 0.3333, 0.6667, 0.3796], ["Ga", 0.3333, 0.1667, 0.3796], ["Ga", 0.5, 0.5, 0.3796], ["Ga", 0.6667, 0.8333, 0.3796], ["Ga", 0.5, 0.0, 0.3796], ["Ga", 0.6667, 0.3333, 0.3796], ["Ga", 0.8333, 0.6667, 0.3796], ["Ga", 0.8333, 0.1667, 0.3796], ["N", 0.1667, 0.6667, 0.3658], ["N", 0.3333, 1.0, 0.3658], ["N", 0.1667, 0.1667, 0.3658], ["N", 0.3333, 0.5, 0.3658], ["N", 0.5, 0.8333, 0.3658], ["N", 0.5, 0.3333, 0.3658], ["N", 0.6667, 0.6667, 0.3658], ["N", 0.8333, 1.0, 0.3658], ["N", 0.6667, 0.1667, 0.3658], ["N", 0.8333, 0.5, 0.3658], ["N", 0.0, 0.8333, 0.3658], ["N", 1.0, 0.3333, 0.3658], ["H", 0.3333, 1.0, 0.3439], ["H", 0.1667, 0.1667, 0.3439], ["H", 0.3333, 0.5, 0.3439], ["H", 0.5, 0.8333, 0.3439], ["H", 0.6667, 0.6667, 0.3439], ["H", 0.6667, 0.1667, 0.3439], ["H", 0.8333, 0.5, 0.3439], ["H", 0.0, 0.8333, 0.3439], ["H", 1.0, 0.3333, 0.3439], ["Ga", 0.004, 0.4979, 0.9977], ["Ga", 0.1673, 0.834, 0.9987], ["Ga", 0.997, 0.9984, 0.9988], ["Ga", 0.1712, 0.3343, 0.0023], ["Ga", 0.3337, 0.6694, 0.005], ["Ga", 0.3364, 0.1661, 0.0008], ["Ga", 0.5, 0.5019, 0.9992], ["Ga", 0.6672, 0.8339, 0.0006], ["Ga", 0.5022, 0.0022, 0.9996], ["Ga", 0.6694, 0.3371, 0.9971], ["Ga", 0.8375, 0.6663, 0.9986], ["Ga", 0.8326, 0.1657, 0.0023], ["N", 0.163, 0.6663, 0.0139], ["N", 0.3354, 0.9972, 0.0138], ["N", 0.1664, 0.1642, 0.0133], ["N", 0.3358, 0.5011, 0.0157], ["N", 0.5036, 0.8379, 0.0143], ["N", 0.5035, 0.3372, 0.0128], ["N", 0.669, 0.6674, 0.0124], ["N", 0.8333, 0.9991, 0.0144], ["N", 0.6662, 0.17, 0.0133], ["N", 0.8368, 0.4992, 0.0123], ["N", 0.0012, 0.8341, 0.0131], ["N", 0.0013, 0.3319, 0.0136], ["Ga", 0.1646, 0.6666, 0.0559], ["Ga", 0.3335, 0.9989, 0.0557], ["Ga", 0.1663, 0.1656, 0.0557], ["Ga", 0.3342, 0.4996, 0.0569], ["Ga", 0.5015, 0.8352, 0.0564], ["Ga", 0.5012, 0.3343, 0.0552], ["Ga", 0.6672, 0.6665, 0.0552], ["Ga", 0.8339, 0.9997, 0.0561], ["Ga", 0.666, 0.1676, 0.0556], ["Ga", 0.8337, 0.4996, 0.0548], ["Ga", 0.0002, 0.8333, 0.0552], ["Ga", 0.0003, 0.334, 0.0559], ["N", 0.0, 0.5, 0.0695], ["N", 0.1667, 0.8333, 0.0695], ["N", 0.0, 0.0, 0.0695], ["N", 0.1667, 0.3333, 0.0695], ["N", 0.3333, 0.6667, 0.0695], ["N", 0.3333, 0.1667, 0.0695], ["N", 0.5, 0.5, 0.0695], ["N", 0.6667, 0.8333, 0.0695], ["N", 0.5, 0.0, 0.0695], ["N", 0.6667, 0.3333, 0.0695], ["N", 0.8333, 0.6667, 0.0695], ["N", 0.8333, 0.1667, 0.0695], ["Ga", 0.0, 0.5, 0.1116], ["Ga", 0.1667, 0.8333, 0.1116], ["Ga", 0.0, 0.0, 0.1116], ["Ga", 0.1667, 0.3333, 0.1116], ["Ga", 0.3333, 0.6667, 0.1116], ["Ga", 0.3333, 0.1667, 0.1116], ["Ga", 0.5, 0.5, 0.1116], ["Ga", 0.6667, 0.8333, 0.1116], ["Ga", 0.5, 0.0, 0.1116], ["Ga", 0.6667, 0.3333, 0.1116], ["Ga", 0.8333, 0.6667, 0.1116], ["Ga", 0.8333, 0.1667, 0.1116], ["N", 0.1667, 0.6667, 0.1253], ["N", 0.3333, 1.0, 0.1253], ["N", 0.1667, 0.1667, 0.1253], ["N", 0.3333, 0.5, 0.1253], ["N", 0.5, 0.8333, 0.1253], ["N", 0.5, 0.3333, 0.1253], ["N", 0.6667, 0.6667, 0.1253], ["N", 0.8333, 1.0, 0.1253], ["N", 0.6667, 0.1667, 0.1253], ["N", 0.8333, 0.5, 0.1253], ["N", 0.0, 0.8333, 0.1253], ["N", 1.0, 0.3333, 0.1253], ["Ga", 0.1667, 0.6667, 0.1674], ["Ga", 0.3333, 1.0, 0.1674], ["Ga", 0.1667, 0.1667, 0.1674], ["Ga", 0.3333, 0.5, 0.1674], ["Ga", 0.5, 0.8333, 0.1674], ["Ga", 0.5, 0.3333, 0.1674], ["Ga", 0.6667, 0.6667, 0.1674], ["Ga", 0.8333, 1.0, 0.1674], ["Ga", 0.6667, 0.1667, 0.1674], ["Ga", 0.8333, 0.5, 0.1674], ["Ga", 0.0, 0.8333, 0.1674], ["Ga", 1.0, 0.3333, 0.1674], ["N", 0.0, 0.5, 0.1811], ["N", 0.1667, 0.8333, 0.1811], ["N", 0.0, 0.0, 0.1811], ["N", 0.1667, 0.3333, 0.1811], ["N", 0.3333, 0.6667, 0.1811], ["N", 0.3333, 0.1667, 0.1811], ["N", 0.5, 0.5, 0.1811], ["N", 0.6667, 0.8333, 0.1811], ["N", 0.5, 0.0, 0.1811], ["N", 0.6667, 0.3333, 0.1811], ["N", 0.8333, 0.6667, 0.1811], ["N", 0.8333, 0.1667, 0.1811], ["Ga", 0.0, 0.5, 0.2232], ["Ga", 0.1667, 0.8333, 0.2232], ["Ga", 0.0, 0.0, 0.2232], ["Ga", 0.1667, 0.3333, 0.2232], ["Ga", 0.3333, 0.6667, 0.2232], ["Ga", 0.3333, 0.1667, 0.2232], ["Ga", 0.5, 0.5, 0.2232], ["Ga", 0.6667, 0.8333, 0.2232], ["Ga", 0.5, 0.0, 0.2232], ["Ga", 0.6667, 0.3333, 0.2232], ["Ga", 0.8333, 0.6667, 0.2232], ["Ga", 0.8333, 0.1667, 0.2232], ["N", 0.1667, 0.6667, 0.2369], ["N", 0.3333, 1.0, 0.2369], ["N", 0.1667, 0.1667, 0.2369], ["N", 0.3333, 0.5, 0.2369], ["N", 0.5, 0.8333, 0.2369], ["N", 0.5, 0.3333, 0.2369], ["N", 0.6667, 0.6667, 0.2369], ["N", 0.8333, 1.0, 0.2369], ["N", 0.6667, 0.1667, 0.2369], ["N", 0.8333, 0.5, 0.2369], ["N", 0.0, 0.8333, 0.2369], ["N", 1.0, 0.3333, 0.2369], ["H", 0.3333, 1.0, 0.2589], ["H", 0.1667, 0.1667, 0.2589], ["H", 0.3333, 0.5, 0.2589], ["H", 0.5, 0.8333, 0.2589], ["H", 0.6667, 0.6667, 0.2589], ["H", 0.6667, 0.1667, 0.2589], ["H", 0.8333, 0.5, 0.2589], ["H", 0.0, 0.8333, 0.2589], ["H", 1.0, 0.3333, 0.2589], ["O", 0.0997, 0.3063, 0.8914], ["Y", 0.3245, 0.3916, 0.889], ["Y", 0.9362, 0.3076, 0.6654], ["O", 0.2933, 0.541, 0.9194], ["Y", 0.4608, 0.4183, 0.7403], ["O", 0.3639, 0.7965, 0.8084], ["O", 0.3432, 0.1469, 0.9625], ["O", 0.2029, 0.0665, 0.7013], ["O", 0.5617, 0.4845, 0.6377], ["O", 0.1221, 0.9688, 0.8451], ["O", 0.707, 0.0157, 0.9137], ["O", 0.9753, 0.6264, 0.6943], ["Y", 0.1019, 0.0041, 0.7424], ["O", 0.3857, 0.3161, 0.8479], ["O", 0.0332, 0.9969, 0.6437], ["Y", 0.3677, 0.6344, 0.7829], ["O", 0.693, 0.8406, 0.6441], ["N", 0.4174, 0.0454, 0.8283], ["Y", 0.1609, 0.0131, 0.9347], ["O", 0.0769, 0.6429, 0.9001], ["O", 0.5029, 0.0947, 0.6939], ["N", 0.5829, 0.2413, 0.8844], ["O", 0.7868, 0.1303, 0.6422], ["Y", 0.8085, 0.7936, 0.9311], ["Y", 0.1199, 0.6743, 0.7317], ["O", 0.1318, 0.7853, 0.6432], ["N", 0.7212, 0.9676, 0.7045], ["Y", 0.7057, 0.1399, 0.8756], ["Y", 0.7167, 0.8597, 0.7475], ["Y", 0.2153, 0.9051, 0.8037], ["O", 0.7297, 0.3713, 0.6457], ["O", 0.6732, 0.8625, 0.9598], ["Si", 0.9174, 0.2651, 0.8135], ["O", 0.1542, 0.0679, 0.7879], ["O", 0.8945, 0.5432, 0.7537], ["Y", 0.8595, 0.5007, 0.9302], ["O", 0.8384, 0.6614, 0.9589], ["Y", 0.6474, 0.4558, 0.8673], ["O", 0.3323, 0.6602, 0.9656], ["Y", 0.8035, 0.6224, 0.7218], ["O", 0.5368, 0.0091, 0.9576], ["Y", 0.5839, 0.9624, 0.8035], ["O", 0.7508, 0.8914, 0.7935], ["O", 0.9882, 0.1526, 0.6892], ["Y", 0.0847, 0.3706, 0.7485], ["Y", 0.545, 0.3071, 0.6749], ["O", 0.9053, 0.3227, 0.7815], ["Y", 0.2815, 0.2845, 0.8037], ["O", 0.8166, 0.1437, 0.9619], ["Y", 0.2835, 0.9723, 0.6698], ["Y", 0.745, 0.308, 0.7456], ["O", 0.6436, 0.3941, 0.7184], ["Y", 0.5732, 0.2399, 0.8077], ["O", 0.7617, 0.6747, 0.6775], ["O", 0.1497, 0.5811, 0.7707], ["O", 0.9822, 0.9895, 0.9591], ["O", 0.4719, 0.5204, 0.96], ["Si", 0.68, 0.0059, 0.9477], ["O", 0.5747, 0.9124, 0.8543], ["O", 0.7588, 0.1678, 0.8265], ["O", 0.8576, 0.258, 0.7136], ["Y", 0.3394, 0.1098, 0.8666], ["Y", 0.9741, 0.5628, 0.801], ["O", 0.322, 0.9279, 0.8983], ["Y", 0.4469, 0.9703, 0.7352], ["O", 0.8806, 0.3406, 0.9022], ["O", 0.2251, 0.8922, 0.753], ["O", 0.0169, 0.1964, 0.8147], ["O", 0.1757, 0.8399, 0.9588], ["Y", 0.0868, 0.4832, 0.8733], ["O", 0.4693, 0.3157, 0.7807], ["Y", 0.9866, 0.7648, 0.87], ["O", 0.9851, 0.4094, 0.8322], ["Y", 0.3388, 0.8154, 0.8553], ["O", 0.6731, 0.3408, 0.957], ["N", 0.3977, 0.6892, 0.6466], ["O", 0.7408, 0.4733, 0.8206], ["O", 0.8065, 0.6036, 0.8966], ["Y", 0.8706, 0.9097, 0.6753], ["Si", 0.3296, 0.5215, 0.952], ["Y", 0.2055, 0.6328, 0.669], ["O", 0.1953, 0.3678, 0.9624], ["O", 0.0144, 0.5028, 0.6412], ["Y", 0.9568, 0.9653, 0.8169], ["O", 0.1337, 0.3376, 0.6434], ["Y", 0.2124, 0.2356, 0.6727], ["O", 0.1351, 0.4974, 0.7082], ["Y", 0.5026, 0.1861, 0.9311], ["O", 0.7925, 0.7584, 0.8441], ["O", 0.3455, 0.1789, 0.6453], ["Y", 0.719, 0.647, 0.8003], ["Y", 0.589, 0.9569, 0.664], ["O", 0.2938, 0.8107, 0.6993], ["O", 0.313, 0.2, 0.908], ["O", 0.9897, 0.8946, 0.905], ["Y", 0.9999, 0.2902, 0.933], ["O", 0.903, 0.8528, 0.7242], ["N", 0.4105, 0.4034, 0.6925], ["Y", 0.2503, 0.7441, 0.9293], ["O", 0.4542, 0.998, 0.639], ["O", 0.5116, 0.6098, 0.8133], ["Si", 0.8685, 0.1146, 0.7143], ["O", 0.5429, 0.558, 0.8862], ["Y", 0.53, 0.6077, 0.6666], ["Y", 0.564, 0.7086, 0.8551], ["O", 0.6429, 0.6316, 0.7517], ["O", 0.1104, 0.7082, 0.8373], ["O", 0.3181, 0.6094, 0.8627], ["N", 0.2804, 0.408, 0.7657], ["O", 0.9434, 0.1111, 0.7444], ["N", 0.5913, 0.1212, 0.7695], ["Y", 0.893, 0.6077, 0.6533], ["O", 0.5025, 0.8199, 0.7562], ["O", 0.0099, 0.4785, 0.958], ["O", 0.9583, 0.7728, 0.7947]]}, "structure_after_r2scan": {"lattice_angstrom": [[9.567, 5.524, 0.0], [-9.567, 5.524, 0.0], [0.0, 0.0, 46.547]], "sites_fractional": [["Ga", 0.0103, 0.5009, 0.6013], ["Ga", 0.1659, 0.8259, 0.604], ["Ga", 0.0068, 0.0038, 0.6052], ["Ga", 0.1639, 0.3352, 0.6045], ["Ga", 0.3513, 0.6721, 0.6073], ["Ga", 0.3357, 0.1676, 0.6049], ["Ga", 0.5021, 0.492, 0.6017], ["Ga", 0.6717, 0.8368, 0.6045], ["Ga", 0.4925, 0.0009, 0.6012], ["Ga", 0.6733, 0.3366, 0.6063], ["Ga", 0.8307, 0.6701, 0.5914], ["Ga", 0.8251, 0.1588, 0.6032], ["N", 0.1778, 0.6668, 0.5895], ["N", 0.3231, 0.9973, 0.5887], ["N", 0.1706, 0.1711, 0.5904], ["N", 0.3357, 0.4985, 0.5903], ["N", 0.5079, 0.8394, 0.5893], ["N", 0.5049, 0.3267, 0.589], ["N", 0.6629, 0.6684, 0.5878], ["N", 0.8388, 0.9996, 0.5897], ["N", 0.6649, 0.1691, 0.5894], ["N", 0.8388, 0.5039, 0.5896], ["N", 0.0028, 0.8348, 0.589], ["N", 0.9945, 0.3279, 0.5891], ["Ga", 0.1699, 0.6676, 0.5477], ["Ga", 0.3319, 0.0004, 0.5472], ["Ga", 0.168, 0.1681, 0.5482], ["Ga", 0.3326, 0.5001, 0.5481], ["Ga", 0.5005, 0.8335, 0.5477], ["Ga", 0.5003, 0.331, 0.5475], ["Ga", 0.6626, 0.6674, 0.5456], ["Ga", 0.8341, 0.9999, 0.5478], ["Ga", 0.6664, 0.1671, 0.5476], ["Ga", 0.8334, 0.4967, 0.5463], ["Ga", 0.0044, 0.8376, 0.5463], ["Ga", 0.9994, 0.3314, 0.5472], ["N", 0.0, 0.5, 0.5332], ["N", 0.1667, 0.8333, 0.5332], ["N", 0.0, 0.0, 0.5332], ["N", 0.1667, 0.3333, 0.5332], ["N", 0.3333, 0.6667, 0.5332], ["N", 0.3333, 0.1667, 0.5332], ["N", 0.5, 0.5, 0.5332], ["N", 0.6667, 0.8333, 0.5332], ["N", 0.5, 0.0, 0.5332], ["N", 0.6667, 0.3333, 0.5332], ["N", 0.8333, 0.6667, 0.5332], ["N", 0.8333, 0.1667, 0.5332], ["Ga", 0.0, 0.5, 0.4912], ["Ga", 0.1667, 0.8333, 0.4912], ["Ga", 0.0, 0.0, 0.4912], ["Ga", 0.1667, 0.3333, 0.4912], ["Ga", 0.3333, 0.6667, 0.4912], ["Ga", 0.3333, 0.1667, 0.4912], ["Ga", 0.5, 0.5, 0.4912], ["Ga", 0.6667, 0.8333, 0.4912], ["Ga", 0.5, 0.0, 0.4912], ["Ga", 0.6667, 0.3333, 0.4912], ["Ga", 0.8333, 0.6667, 0.4912], ["Ga", 0.8333, 0.1667, 0.4912], ["N", 0.1667, 0.6667, 0.4774], ["N", 0.3333, 1.0, 0.4774], ["N", 0.1667, 0.1667, 0.4774], ["N", 0.3333, 0.5, 0.4774], ["N", 0.5, 0.8333, 0.4774], ["N", 0.5, 0.3333, 0.4774], ["N", 0.6667, 0.6667, 0.4774], ["N", 0.8333, 1.0, 0.4774], ["N", 0.6667, 0.1667, 0.4774], ["N", 0.8333, 0.5, 0.4774], ["N", 0.0, 0.8333, 0.4774], ["N", 1.0, 0.3333, 0.4774], ["Ga", 0.1667, 0.6667, 0.4354], ["Ga", 0.3333, 1.0, 0.4354], ["Ga", 0.1667, 0.1667, 0.4354], ["Ga", 0.3333, 0.5, 0.4354], ["Ga", 0.5, 0.8333, 0.4354], ["Ga", 0.5, 0.3333, 0.4354], ["Ga", 0.6667, 0.6667, 0.4354], ["Ga", 0.8333, 1.0, 0.4354], ["Ga", 0.6667, 0.1667, 0.4354], ["Ga", 0.8333, 0.5, 0.4354], ["Ga", 0.0, 0.8333, 0.4354], ["Ga", 1.0, 0.3333, 0.4354], ["N", 0.0, 0.5, 0.4216], ["N", 0.1667, 0.8333, 0.4216], ["N", 0.0, 0.0, 0.4216], ["N", 0.1667, 0.3333, 0.4216], ["N", 0.3333, 0.6667, 0.4216], ["N", 0.3333, 0.1667, 0.4216], ["N", 0.5, 0.5, 0.4216], ["N", 0.6667, 0.8333, 0.4216], ["N", 0.5, 0.0, 0.4216], ["N", 0.6667, 0.3333, 0.4216], ["N", 0.8333, 0.6667, 0.4216], ["N", 0.8333, 0.1667, 0.4216], ["Ga", 0.0, 0.5, 0.3796], ["Ga", 0.1667, 0.8333, 0.3796], ["Ga", 0.0, 0.0, 0.3796], ["Ga", 0.1667, 0.3333, 0.3796], ["Ga", 0.3333, 0.6667, 0.3796], ["Ga", 0.3333, 0.1667, 0.3796], ["Ga", 0.5, 0.5, 0.3796], ["Ga", 0.6667, 0.8333, 0.3796], ["Ga", 0.5, 0.0, 0.3796], ["Ga", 0.6667, 0.3333, 0.3796], ["Ga", 0.8333, 0.6667, 0.3796], ["Ga", 0.8333, 0.1667, 0.3796], ["N", 0.1667, 0.6667, 0.3658], ["N", 0.3333, 1.0, 0.3658], ["N", 0.1667, 0.1667, 0.3658], ["N", 0.3333, 0.5, 0.3658], ["N", 0.5, 0.8333, 0.3658], ["N", 0.5, 0.3333, 0.3658], ["N", 0.6667, 0.6667, 0.3658], ["N", 0.8333, 1.0, 0.3658], ["N", 0.6667, 0.1667, 0.3658], ["N", 0.8333, 0.5, 0.3658], ["N", 0.0, 0.8333, 0.3658], ["N", 1.0, 0.3333, 0.3658], ["H", 0.3333, 1.0, 0.3439], ["H", 0.1667, 0.1667, 0.3439], ["H", 0.3333, 0.5, 0.3439], ["H", 0.5, 0.8333, 0.3439], ["H", 0.6667, 0.6667, 0.3439], ["H", 0.6667, 0.1667, 0.3439], ["H", 0.8333, 0.5, 0.3439], ["H", 0.0, 0.8333, 0.3439], ["H", 1.0, 0.3333, 0.3439], ["Ga", 0.0031, 0.4978, 0.9975], ["Ga", 0.167, 0.8337, 0.9986], ["Ga", 0.9967, 0.9979, 0.9985], ["Ga", 0.1703, 0.334, 0.0022], ["Ga", 0.3332, 0.6694, 0.0047], ["Ga", 0.3356, 0.1655, 0.0004], ["Ga", 0.4991, 0.5018, 0.999], ["Ga", 0.667, 0.8343, 0.0003], ["Ga", 0.5019, 0.0021, 0.9995], ["Ga", 0.6683, 0.3364, 0.9968], ["Ga", 0.8368, 0.6661, 0.9985], ["Ga", 0.8323, 0.1657, 0.002], ["N", 0.1626, 0.6659, 0.0139], ["N", 0.3353, 0.9972, 0.0138], ["N", 0.1661, 0.1642, 0.0133], ["N", 0.3351, 0.5011, 0.0157], ["N", 0.5033, 0.8376, 0.0142], ["N", 0.5027, 0.3369, 0.0126], ["N", 0.6683, 0.6676, 0.0124], ["N", 0.8331, 0.9992, 0.0143], ["N", 0.6662, 0.1699, 0.0133], ["N", 0.836, 0.4989, 0.0123], ["N", 0.0008, 0.8337, 0.0131], ["N", 0.0006, 0.332, 0.0136], ["Ga", 0.1644, 0.6665, 0.0557], ["Ga", 0.3335, 0.9989, 0.0555], ["Ga", 0.1662, 0.1655, 0.0555], ["Ga", 0.3342, 0.4996, 0.0567], ["Ga", 0.5015, 0.8352, 0.0562], ["Ga", 0.5011, 0.3342, 0.0549], ["Ga", 0.6671, 0.6666, 0.055], ["Ga", 0.8339, 0.9997, 0.0559], ["Ga", 0.666, 0.1677, 0.0554], ["Ga", 0.8336, 0.4996, 0.0546], ["Ga", 0.0002, 0.8333, 0.055], ["Ga", 0.0001, 0.334, 0.0557], ["N", 0.0, 0.5, 0.0695], ["N", 0.1667, 0.8333, 0.0695], ["N", 0.0, 0.0, 0.0695], ["N", 0.1667, 0.3333, 0.0695], ["N", 0.3333, 0.6667, 0.0695], ["N", 0.3333, 0.1667, 0.0695], ["N", 0.5, 0.5, 0.0695], ["N", 0.6667, 0.8333, 0.0695], ["N", 0.5, 0.0, 0.0695], ["N", 0.6667, 0.3333, 0.0695], ["N", 0.8333, 0.6667, 0.0695], ["N", 0.8333, 0.1667, 0.0695], ["Ga", 0.0, 0.5, 0.1116], ["Ga", 0.1667, 0.8333, 0.1116], ["Ga", 0.0, 0.0, 0.1116], ["Ga", 0.1667, 0.3333, 0.1116], ["Ga", 0.3333, 0.6667, 0.1116], ["Ga", 0.3333, 0.1667, 0.1116], ["Ga", 0.5, 0.5, 0.1116], ["Ga", 0.6667, 0.8333, 0.1116], ["Ga", 0.5, 0.0, 0.1116], ["Ga", 0.6667, 0.3333, 0.1116], ["Ga", 0.8333, 0.6667, 0.1116], ["Ga", 0.8333, 0.1667, 0.1116], ["N", 0.1667, 0.6667, 0.1253], ["N", 0.3333, 1.0, 0.1253], ["N", 0.1667, 0.1667, 0.1253], ["N", 0.3333, 0.5, 0.1253], ["N", 0.5, 0.8333, 0.1253], ["N", 0.5, 0.3333, 0.1253], ["N", 0.6667, 0.6667, 0.1253], ["N", 0.8333, 1.0, 0.1253], ["N", 0.6667, 0.1667, 0.1253], ["N", 0.8333, 0.5, 0.1253], ["N", 0.0, 0.8333, 0.1253], ["N", 1.0, 0.3333, 0.1253], ["Ga", 0.1667, 0.6667, 0.1674], ["Ga", 0.3333, 1.0, 0.1674], ["Ga", 0.1667, 0.1667, 0.1674], ["Ga", 0.3333, 0.5, 0.1674], ["Ga", 0.5, 0.8333, 0.1674], ["Ga", 0.5, 0.3333, 0.1674], ["Ga", 0.6667, 0.6667, 0.1674], ["Ga", 0.8333, 1.0, 0.1674], ["Ga", 0.6667, 0.1667, 0.1674], ["Ga", 0.8333, 0.5, 0.1674], ["Ga", 0.0, 0.8333, 0.1674], ["Ga", 1.0, 0.3333, 0.1674], ["N", 0.0, 0.5, 0.1811], ["N", 0.1667, 0.8333, 0.1811], ["N", 0.0, 0.0, 0.1811], ["N", 0.1667, 0.3333, 0.1811], ["N", 0.3333, 0.6667, 0.1811], ["N", 0.3333, 0.1667, 0.1811], ["N", 0.5, 0.5, 0.1811], ["N", 0.6667, 0.8333, 0.1811], ["N", 0.5, 0.0, 0.1811], ["N", 0.6667, 0.3333, 0.1811], ["N", 0.8333, 0.6667, 0.1811], ["N", 0.8333, 0.1667, 0.1811], ["Ga", 0.0, 0.5, 0.2232], ["Ga", 0.1667, 0.8333, 0.2232], ["Ga", 0.0, 0.0, 0.2232], ["Ga", 0.1667, 0.3333, 0.2232], ["Ga", 0.3333, 0.6667, 0.2232], ["Ga", 0.3333, 0.1667, 0.2232], ["Ga", 0.5, 0.5, 0.2232], ["Ga", 0.6667, 0.8333, 0.2232], ["Ga", 0.5, 0.0, 0.2232], ["Ga", 0.6667, 0.3333, 0.2232], ["Ga", 0.8333, 0.6667, 0.2232], ["Ga", 0.8333, 0.1667, 0.2232], ["N", 0.1667, 0.6667, 0.2369], ["N", 0.3333, 1.0, 0.2369], ["N", 0.1667, 0.1667, 0.2369], ["N", 0.3333, 0.5, 0.2369], ["N", 0.5, 0.8333, 0.2369], ["N", 0.5, 0.3333, 0.2369], ["N", 0.6667, 0.6667, 0.2369], ["N", 0.8333, 1.0, 0.2369], ["N", 0.6667, 0.1667, 0.2369], ["N", 0.8333, 0.5, 0.2369], ["N", 0.0, 0.8333, 0.2369], ["N", 1.0, 0.3333, 0.2369], ["H", 0.3333, 1.0, 0.2589], ["H", 0.1667, 0.1667, 0.2589], ["H", 0.3333, 0.5, 0.2589], ["H", 0.5, 0.8333, 0.2589], ["H", 0.6667, 0.6667, 0.2589], ["H", 0.6667, 0.1667, 0.2589], ["H", 0.8333, 0.5, 0.2589], ["H", 0.0, 0.8333, 0.2589], ["H", 1.0, 0.3333, 0.2589], ["O", 0.0967, 0.3068, 0.8907], ["Y", 0.3208, 0.3903, 0.8885], ["Y", 0.9366, 0.3096, 0.6663], ["O", 0.2891, 0.5379, 0.9193], ["Y", 0.4569, 0.4169, 0.7407], ["O", 0.36, 0.7961, 0.8085], ["O", 0.3399, 0.1439, 0.9622], ["O", 0.1974, 0.0634, 0.7013], ["O", 0.5574, 0.485, 0.638], ["O", 0.1176, 0.9663, 0.8454], ["O", 0.7034, 0.0175, 0.9137], ["O", 0.9711, 0.6247, 0.6944], ["Y", 0.0975, 0.0029, 0.7427], ["O", 0.3812, 0.3152, 0.8478], ["O", 0.029, 0.9952, 0.6438], ["Y", 0.3633, 0.6334, 0.7832], ["O", 0.6916, 0.8412, 0.6444], ["N", 0.4122, 0.0445, 0.8284], ["Y", 0.1587, 0.0093, 0.9341], ["O", 0.0721, 0.6421, 0.9004], ["O", 0.4995, 0.0948, 0.694], ["N", 0.5805, 0.2434, 0.8844], ["O", 0.7869, 0.1334, 0.6425], ["Y", 0.8047, 0.7892, 0.9306], ["Y", 0.115, 0.6731, 0.7321], ["O", 0.131, 0.7859, 0.6433], ["N", 0.719, 0.9667, 0.7047], ["Y", 0.7023, 0.1409, 0.8755], ["Y", 0.7129, 0.8596, 0.748], ["Y", 0.2103, 0.9032, 0.8038], ["O", 0.7273, 0.3732, 0.6457], ["O", 0.6739, 0.8634, 0.9597], ["Si", 0.9121, 0.2634, 0.8134], ["O", 0.149, 0.0655, 0.7881], ["O", 0.8894, 0.5423, 0.7539], ["Y", 0.8551, 0.4984, 0.9297], ["O", 0.8352, 0.6591, 0.959], ["Y", 0.6426, 0.4555, 0.8669], ["O", 0.3304, 0.6597, 0.9654], ["Y", 0.7981, 0.6205, 0.722], ["O", 0.5371, 0.0097, 0.9581], ["Y", 0.5799, 0.961, 0.8036], ["O", 0.7469, 0.8898, 0.7939], ["O", 0.9859, 0.1527, 0.6897], ["Y", 0.0806, 0.3697, 0.7487], ["Y", 0.5422, 0.3085, 0.6753], ["O", 0.9002, 0.3214, 0.7815], ["Y", 0.2766, 0.2824, 0.8036], ["O", 0.8174, 0.1445, 0.9617], ["Y", 0.2831, 0.9725, 0.6703], ["Y", 0.7397, 0.3061, 0.7458], ["O", 0.64, 0.3932, 0.7186], ["Y", 0.5683, 0.2375, 0.8079], ["O", 0.7584, 0.6739, 0.6775], ["O", 0.1453, 0.58, 0.7708], ["O", 0.9815, 0.9862, 0.9591], ["O", 0.4692, 0.5193, 0.96], ["Si", 0.6796, 0.0069, 0.9477], ["O", 0.5706, 0.9128, 0.8546], ["O", 0.7536, 0.1663, 0.8265], ["O", 0.8532, 0.2569, 0.7137], ["Y", 0.3347, 0.1089, 0.8663], ["Y", 0.9686, 0.5612, 0.8011], ["O", 0.3172, 0.9277, 0.8989], ["Y", 0.4419, 0.9688, 0.7355], ["O", 0.8785, 0.3412, 0.902], ["O", 0.22, 0.8906, 0.7532], ["O", 0.0112, 0.1944, 0.8146], ["O", 0.1736, 0.8372, 0.9589], ["Y", 0.0831, 0.4846, 0.873], ["O", 0.4657, 0.3153, 0.7811], ["Y", 0.9811, 0.7623, 0.8697], ["O", 0.9803, 0.4076, 0.8321], ["Y", 0.3357, 0.8167, 0.8553], ["O", 0.6701, 0.3382, 0.9569], ["N", 0.3955, 0.6881, 0.6467], ["O", 0.7365, 0.4718, 0.8205], ["O", 0.801, 0.6025, 0.8967], ["Y", 0.8688, 0.9093, 0.676], ["Si", 0.327, 0.5204, 0.9518], ["Y", 0.2032, 0.6335, 0.6694], ["O", 0.1926, 0.3673, 0.9624], ["O", 0.0124, 0.5031, 0.6414], ["Y", 0.9526, 0.9633, 0.8171], ["O", 0.1303, 0.3344, 0.6435], ["Y", 0.2101, 0.2343, 0.6731], ["O", 0.1295, 0.4962, 0.7082], ["Y", 0.4988, 0.1856, 0.9304], ["O", 0.7872, 0.7559, 0.8443], ["O", 0.3432, 0.1784, 0.6453], ["Y", 0.7142, 0.6456, 0.8003], ["Y", 0.5899, 0.96, 0.6645], ["O", 0.2892, 0.81, 0.6996], ["O", 0.3088, 0.1994, 0.908], ["O", 0.9846, 0.8919, 0.9048], ["Y", 0.999, 0.292, 0.9322], ["O", 0.8989, 0.8507, 0.7247], ["N", 0.4078, 0.4042, 0.6927], ["Y", 0.2468, 0.7419, 0.9289], ["O", 0.4539, 0.9985, 0.6392], ["O", 0.5084, 0.6114, 0.8136], ["Si", 0.8647, 0.1139, 0.7146], ["O", 0.5387, 0.5576, 0.8863], ["Y", 0.5272, 0.6073, 0.6674], ["Y", 0.5599, 0.7089, 0.8553], ["O", 0.6382, 0.6308, 0.7517], ["O", 0.1063, 0.7049, 0.8377], ["O", 0.3148, 0.611, 0.8632], ["N", 0.2763, 0.407, 0.7658], ["O", 0.9391, 0.1104, 0.7447], ["N", 0.5864, 0.1188, 0.7694], ["Y", 0.8913, 0.609, 0.6538], ["O", 0.498, 0.8185, 0.7564], ["O", 0.0073, 0.4785, 0.9578], ["O", 0.9535, 0.7708, 0.7953]]}, "definitions": "The barrier for holes is the channel's valence edge less the insulator's, and that for electrons is the insulator's conduction edge less the channel's. By our own rule, the glass's valence edge passes over one filled level for every 20 anions, which in oxides usually puts it 0.2 to 0.7 eV under the highest, and with nitrogen can put it further. Its conduction edge passes over up to as many empty levels that are spread over fewer than ten atoms.", "run_times": ["r²SCAN and HSE06 on the channel's crystal (4 atoms): 11 s on 16 vCPUs (Intel Xeon).", "melt, quench and vibrations of the glass with PET-MAD, 6 runs (99 atoms): 2,158 to 2,741 s each on 4 vCPUs (AMD EPYC).", "r²SCAN relaxation of the glass in the DFT code, 6 runs (99 atoms): 175 to 504 s each on 16 vCPUs (AMD EPYC, Intel Xeon).", "levels of the glass in the DFT code, once with HSE06 and twice with dielectric-dependent PBE0, 6 runs (99 atoms): 181 to 263 s each on 16 vCPUs (AMD EPYC).", "melt and quench of the insulator on the channel with PET-MAD, 10 runs (283 atoms): 1,406 to 5,101 s each on 16 vCPUs (AMD EPYC).", "r²SCAN relaxation of the stack in the DFT code, 10 runs (373 atoms): 335 to 812 s each on 16 vCPUs (AMD EPYC, Intel Xeon)."]}